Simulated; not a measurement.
{"formula": "LaAg3Au", "space_group": "P2_1/m", "property": "Mössbauer parameters", "of": {"nucleus": "197Au"}, "method": {"name": "r²SCAN", "program": "dft", "known_error": "Those of linear gold(I) were 11 to 38% too small, and those of square-planar gold(III) up to 1.9 mm/s off, most of all where the measured one is near zero."}, "notes": ["Spin–orbit coupling is left out, which can move the gradients at and beside Au. In our tests it moved some heavy elements' by next to nothing, and Bi's in Bi₂Se₃ by over half.", "The line was fitted to shifts from −1.47 to +2.45 mm/s, so one outside that range may be further off."], "structure": {"cell": {"a": 5.74, "b": 5.743, "c": 6.535, "beta": 91.69}, "sites": [["La", "2e", 0.1638, 0.25, 0.1676], ["Ag", "2e", 0.9225, 0.25, 0.6094], ["Ag", "4f", 0.348, 0.0083, 0.6701], ["Au", "2e", 0.6583, 0.25, 0.9575]], "relaxed_in": "r²SCAN", "starting_structure": "a calculated one from the Alexandria database"}, "values": {"sites": {"Au": {"isomer_shift_mm_per_s": null, "quadrupole_splitting_mm_per_s": -1.88, "Vzz_1e21_V_per_m2": -17.7, "asymmetry": 0.02, "Vzz_axis": "along c"}}}, "ground_state": {"method": "r²SCAN", "program": "dft", "energy_above_hull_meV_per_atom": 16, "magnetic_order": "none"}, "notes_on_the_results": {"notes": ["The parameters are for atoms at rest. Velocities are for the γ ray of 77.3 keV. The splitting has the sign of eQVzz, for the ground level's tabulated quadrupole moment Q of +547 mb (Stone, IAEA, INDC(NDS)-0833, 2021).", "At Au the isomer shift comes out as +5.47 mm/s.", "By Löwdin's projections in the DFT code, Au's d orbitals hold 9.66 electrons, and dxy + dx²−y² − (dxz + dyz)/2 − dz² is −0.03, with z along the axis of Vzz. These counts move charge from anions to cations, so they compare only between sites with like neighbours, and to about 0.03 electron. A positive imbalance makes Vzz more positive, but uneven p orbitals, which aren't counted, often outweigh it.", "The isomer shift is against a source in Pt, from the density at the nucleus by a straight line that is fitted to the measured shifts of 12 sites. It misses those by nearly a fifth of their range, so the shift isn't given as a value."]}, "run_times": {"this_property": ["r²SCAN single point with electric field gradients (10 atoms, 1,800 k-points): 65 s on 16 vCPUs (Intel Xeon).", "r²SCAN single point with electric field gradients on a coarser k-mesh as a check (10 atoms, 880 k-points): 40 s on 16 vCPUs (Intel Xeon).", "r²SCAN single point (10 atoms, 420 k-points): 21 s on 16 vCPUs (AMD EPYC).", "Together these used 34 vCPU-minutes."]}}